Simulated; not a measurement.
{"formula": "NaSbS2", "space_group": "C2/c", "property": "point defect", "of": {"defect": "S on Sb's site"}, "method": {"name": "HSE06 supercell at one k-point, with the atoms held where r²SCAN left them after a search in PBEsol, and corrected for its size", "program": "VASP 6.6.1, with our DFT code for the band gap and the permittivities, and pydefect 0.10.1 for the correction", "known_error": "This sort of defect wasn't checked systematically, but donors' levels deeper than 0.1 eV were 0.3 eV from measured ones on average, and anion vacancies' 0.5 eV."}, "notes": ["Charges from +1 to −1 were calculated, in a supercell of 48 atoms whose images lie 10.8 Å apart. There, at one mean-value k-point, away from Γ, VASP relaxed twelve defect structures with PBEsol, and then, with r²SCAN, the best at each charge that the defect held. A relaxation stops, often at its first step in the second functional, once it is predicted to gain under 4 meV more in the first or 8 meV in the second, and that gain is counted. One that runs out of steps may have up to 50 meV left. The size correction (after Kumagai and Oba) uses a static permittivity of 9 to 54 by axis.", "Only the nearest neighbours are listed, so longer bonds may be left out.", "The remaining notes are on the crystal's structure and ground state.", "The gap in r²SCAN is typically 20 to 30% too narrow, by our tests."], "structure": {"cell": {"a": 8.285, "b": 8.328, "c": 6.863, "beta": 124.58}, "sites": [["Na", "4e", 0, 0.1343, 0.25], ["Sb", "4e", 0, 0.6015, 0.25], ["S", "8f", 0.2213, 0.4114, 0.2407]], "relaxed_in": "r²SCAN", "starting_structure": "a measured one from the Crystallography Open Database"}, "values": {"host_band_gap_eV": 1.57, "stable_charges": [1, -1], "further_charges_may_be_stable": true, "transition_levels": [{"charges": "+1/-1", "above_valence_band_eV": 0.24, "below_conduction_band_eV": 1.33}]}, "ground_state": {"method": "r²SCAN", "program": "our DFT code", "energy_above_hull_meV_per_atom": 0, "magnetic_order": "none"}, "notes_on_the_results": {"notes": ["VASP then ran HSE06 on three of the defect's structures and on the perfect cell, with the atoms held. Those are the states that were stable in r²SCAN or might become so, and the hybrid hasn't tested any other charge. The valence-band top is the perfect cell's highest level, moved by r²SCAN's step from its k-point to the true top, and the gap of 1.6 eV is HSE06's by our DFT code. These values leave out spin–orbit coupling, which narrows the ground state's gap by 0.05 eV.", "As the Fermi level rises through the gap, the defect's charge goes from +1 to −1. (+1/−1) lies 0.24 eV above the valence-band top and 1.33 eV below the conduction-band bottom. It takes more than one electron at once, but there the charge 0 lies 0.07 eV higher, so near that a negative U isn't shown.", "Counting from the valence-band top, the study from r²SCAN's energies, in the same gap, has (+1/−1) at 0.15 eV.", "At a charge of +1, it has 3 S at 2.02 to 2.23 Å, where Sb had 4 S at 2.45 to 2.78 Å (of which 1 S is now 3.27 Å away), and lies 0.7 Å off the site. At a charge of −1, it has 2 S at 2.07 Å, where Sb had 4 S at 2.45 to 2.78 Å (of which 2 S are now 3.39 to 3.48 Å away), and lies 0.7 Å off the site, and one S atom has moved 0.7 Å away from the defect's site.", "The remaining notes are on the crystal's structure and ground state.", "The crystal's relaxation began in space group P-1 with 8 atoms in the primitive cell, and ended within 0.03 Å of the higher symmetry of space group C2/c."]}, "run_times": {"this_property": ["Our DFT code, r²SCAN single point, 2 runs (8 atoms): 5 s (4×4×4 k-mesh) and 21 s (240 k-points) on 4 vCPUs (Intel Xeon 6975P-C).", "Our DFT code, r²SCAN single point with band energies, 2 runs (8 atoms): 7 s (100 k-points, bands at 4 k-points) and 15 s (4×4×4 k-mesh, bands at 198 k-points) on 4 vCPUs (Intel Xeon 6975P-C).", "Our DFT code, HSE06 single point with band energies (8 atoms, 100 k-points, bands at 2 k-points): 1.7 min on 16 vCPUs (AMD EPYC).", "Our DFT code, r²SCAN DFPT Γ-point phonons, permittivity and Born charges with their ground state (8 atoms, 150 k-points, 448-point k-mesh for the density and further k-points of its own for the field's response): 2.0 min on 16 vCPUs (AMD EPYC).", "pydefect, finite-size charge corrections, 12 runs: 2 to 3 s each on 4 vCPUs (AMD EPYC), summing to 31 s.", "Its runs, timed or not, include those on the perfect crystal, and the semilocal search for the defect's structures."]}}